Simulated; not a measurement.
{"formula": "Li5Cr2V3O10", "space_group": "P-1", "property": "refractive index and optical absorption", "method": {"name": "r²SCAN+U by independent particles, moved to HSE06's gap, without excitons, local fields, phonons or spin–orbit coupling", "program": "dft", "known_error": "We have no test on magnets, and in our tests on 54 other crystals with direct gaps over 1.2 eV, it missed the refractive index measured below the gap by 3% on average."}, "notes": ["The onsets share the error of HSE06's gap. In our tests on 44 magnetic insulators of 3d metals, HSE06 missed the measured gap, mostly an edge of absorption, by 0.7 eV on average, and was usually too wide.", "The remaining notes are on the crystal's structure and ground state.", "In our tests on oxides, the gap in r²SCAN with a U missed measured ones by 0.5 eV on average, and was about as often too wide as too narrow.", "r²SCAN+U can choose the wrong magnetic order, or give one to a crystal that really has none."], "caution": "Some of these results are doubtful; see the notes after them.", "structure": {"cell": {"a": 5.064, "b": 5.053, "c": 7.731, "alpha": 71.2, "beta": 71.16, "gamma": 80.18}, "sites": [["Li", "1a", 0, 0, 0], ["Li", "2i", 0.4847, 0.8804, 0.7293], ["Li", "2i", 0.4997, 0.2848, 0.9178], ["Cr", "2i", 0.0059, 0.4029, 0.19], ["V", "1h", 0.5, 0.5, 0.5], ["V", "2i", 0.0038, 0.8107, 0.39], ["O", "2i", 0.2314, 0.0507, 0.1635], ["O", "2i", 0.2307, 0.636, 0.9537], ["O", "2i", 0.2383, 0.8287, 0.556], ["O", "2i", 0.2359, 0.4442, 0.357], ["O", "2i", 0.2477, 0.2639, 0.7337]], "relaxed_in": "r²SCAN+U (U = 1 eV on Cr and 1 eV on V)", "starting_structure": "a calculated one from the Materials Project"}, "values": {"refractive_index_at_long_wavelengths": 2.09, "electronic_permittivity": 4.35, "refractive_index_at_589_nm": 2.17, "refractive_index_at_589_nm_by_polarisation": {"at 13° from c": 2.12, "at 49° from a": 2.15, "at 38° from b": 2.24}, "birefringence_at_long_wavelengths": 0.082, "birefringence_at_589_nm": 0.121, "abbe_number": 11, "onset_of_direct_absorption_at_1_per_μm_eV": 2.8, "onset_above_band_gap_eV": 0.02, "onset_of_direct_absorption_at_10_per_μm_eV": 2.86, "direct_absorption_at_589_nm_per_μm": 0, "efficiency_of_an_ideal_solar_cell_0.5_μm_thick_by_direct_absorption_percent": 6.7}, "ground_state": {"method": "r²SCAN+U", "program": "dft", "energy_above_hull_meV_per_atom": 33, "magnetic_order": "antiferromagnetic"}, "notes_on_the_results": {"notes": ["Every transition is moved up by 1.51 eV, which makes the least direct gap 2.80 eV, as in HSE06. The band gap in HSE06 is 2.78 eV, and without phonons nothing is absorbed between the two.", "The transition across r²SCAN+U's least direct gap is forbidden or nearly so: its Kane energy 2|p|²/m is under 0.01 eV. No transition at that point up to 3.0 eV higher has a mean Kane energy of 1 eV. But absorption is strong just above that gap, so the transition across the least direct gap doesn't describe the edge.", "Some polarisation reaches 1 per μm at 2.80 eV, and each has done so by 3.78 eV. But they don't all reach it at once until 3.98 eV.", "Up to 10 eV, the mean ε₂, smoothed by 0.1 eV, has peaks of 1.4 at 3.0 eV, 0.94 at 3.5 eV, 0.53 at 4.2 eV and 5.8 at 9.0 eV.", "Sunlight (AM1.5G) offers 3.3 mA/cm² above the band gap of 2.78 eV, of which a film 500 nm thick on a mirror, with no reflection at its front, absorbs 2.9. With only the radiative loss of a perfect absorber with that gap, a film's efficiency would be 6.7%. That is as uncertain as the absorption near the edge.", "The shift exceeds the gap that it corrects, so the strength of the absorption near the edge is uncertain. Where that absorption is strong, the index is uncertain too, even at long wavelengths. In a magnet one shift for all transitions is crude, and those within an ion's own shell, which colour many such crystals, are missing."]}, "run_times": {"this_property": ["HSE06 single point with band energies (40 atoms, 24 k-points, bands at 4 k-points, spin-polarised): 3.6 min on 16 vCPUs (AMD EPYC).", "r²SCAN+U single point with independent-particle optics (40 atoms, 120 k-points, 60-point k-mesh for the optics, 283 bands, k·p interpolation between the k-points, spin-polarised): 88 s on 16 vCPUs (AMD EPYC).", "r²SCAN+U single point with independent-particle optics (40 atoms, 120 k-points, 1 k-point for the optics, 98 empty bands, spin-polarised): 4.0 min on 16 vCPUs (Intel Xeon).", "Together these used 2.4 vCPU-hours."]}}